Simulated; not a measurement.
{"what": "Modifying a surface, as before an etch: added Br, on bare Mo(110)", "coverage": "3 Br atoms in the cell, which is 3.6 per nm², or 1/4 for each (1×1) cell of the unreconstructed face", "series": "The coverage changes, through 1, 3, 4, 6, 9 and 12 in the cell.", "method": "Plane-wave PAW DFT in our DFT code, with a smooth cutoff centred on 570 eV, a shifted 4×4 mesh, a dipole correction, and Gaussian smearing of 0.2 eV, extrapolated to zero. Slabs and gases were relaxed in r²SCAN+rVV10. RPBE and rev-vdW-DF2 are single points on the r²SCAN+rVV10 structures and lattice, and of those only rev-vdW-DF2 has dispersion. The cell keeps the untreated lattice, so a modified layer can be strained. Energies have no zero-point, thermal or spin–orbit terms, and none is a barrier. Each slab's energy had a search for lower electronic states, spin-polarised ones included. Each gas is the lowest of a few shapes, in each functional's own lowest spin, which needn't be the measured ground state.", "starting_surface": "Mo₆₀, over 83.9 Å². The slab was cut from the bulk crystal, with 5 atomic layers. The lowest 2 are held at the bulk's places.", "search": "Basin hopping with short anneals, on the learned potentials PET-MAD-XS and PET-MAD-S (1.6), which have no spin, tried 7,891 structures, with the added atoms on the surface, in its bonds and beneath it. The lowest structures with other added elements were also tried here, first on a learned potential. The surface's own atoms could move, but none was added or lost. A structure didn't count if a molecule had come off, if two like added atoms had bonded, if one lay among the held atoms, or if it stood over 6 Å above the starting top. DFT calculated 15 of them and relaxed 13, with PET-MAD-S choosing the optimiser's steps. DFT ranked them without spin, apart from the few that had a search for lower states. The lowest in this cell needn't be the real surface's form, nor one that it can reach.", "known_errors": "This kind's check against measurements passed for structures, and missed for energies and levels. In r²SCAN+rVV10, 25 bond lengths of adatoms on metals, Si and Ge were off by a mean 1.3% (0.03 Å), and the commonest site was right in all 30 layers, though for I on Ni(100) the lowest structure was a rebuilt one, and not the measured overlayer. It overbound H, O, Cl and I on metals by a mean 12% of the bond to the free atom (0.41 eV in 14 cases, against a mark of 8%), and by 28% in the four with a halogen. On those 14, rev-vdW-DF2 erred by 12% and RPBE by 5%. They take the lowest calculated coverage, which can be below the measured one. In r²SCAN+rVV10, eight changes of a work function, ionisation energy or electron affinity were off by a mean 38% (0.51 eV, against a mark of 25%), and 11 of 12 measured signs were right. The largest error was 87% (2.6 eV), for O on diamond, where the search found a rebuilt layer that the real surface needn't have. Against nine measured enthalpies of reactions among main-group gases, the bare electronic energies were off by a mean 2% (0.16 eV) in r²SCAN+rVV10, 8% in RPBE, 5% in rev-vdW-DF2 and 2% in HSE06. Against four of tungsten's fluorides, which also lack spin–orbit coupling, r²SCAN+rVV10 overbound by a mean 7% (0.9 eV). Removal energies haven't been checked against measurements, and aren't etch rates. They can jump by several eV between coverages, with how well the hole heals. Of about 1,600 whose remaining atoms another calculation also reached, a fifth were over 10% lower with the rest in its lowest known form. RPBE's removal energies can be far below the others'. In one test each on Si, TiN and HfO₂, relaxing the slabs in RPBE at its own volume raised them by 1, 5 and 19% (up to 0.65 eV), which closed under a fifth of that difference. A second search, twice as hard and from another seed, ended over 0.05 eV a cell above or below the first in 3 of 78 plain overlayers, and in 33 of 76 rebuilt layers. Those 33 differed by a median 3% of the mean reaction energy (0.04 eV), and four by over 10%. On the same structures and one k-point, VASP differed from our DFT code by a mean 0.7% in both 173 reaction energies (0.01 eV) and 100 removal energies (0.03 eV). We relaxed two coverages of F on this face again in r²SCAN+rVV10, on a slab with two more free layers. That moved their mean energies from F₂ by under 1%, and their changes of the work function by at most 0.07 eV (3%).", "lowest_structure_in_r²SCAN+rVV10": "The added atoms lie on the surface, and break none of its back bonds.", "reaction_energies_eV (negative is downhill)": [{"reaction": "1/2 Br₂(g) → Br(surface)", "mean_from_the_starting_surface": {"r²SCAN+rVV10": -3.09, "RPBE": -2.35, "rev-vdW-DF2": -2.84}, "methods_on_its_sign": "they agree", "mean_from_1_to_3_in_the_cell": {"r²SCAN+rVV10": -3.1, "RPBE": -2.36, "rev-vdW-DF2": -2.85}}, {"reaction": "Br(g) → Br(surface)", "mean_from_the_starting_surface": {"r²SCAN+rVV10": -4.26, "RPBE": -3.47, "rev-vdW-DF2": -4.08}, "methods_on_its_sign": "they agree"}, {"reaction": "HBr(g) → Br(surface) + 1/2 H₂(g)", "mean_from_the_starting_surface": {"r²SCAN+rVV10": -2.57, "RPBE": -1.88, "rev-vdW-DF2": -2.4}, "methods_on_its_sign": "they agree"}], "taking_off_an_atom": {"about": "The energy to take one atom of the surface into the gas, alone or with ligands from within 5 Å. PET-MAD-S ranked up to 12 unlike atoms that have enough within that reach, mostly with only their own and the nearest others, and DFT relaxed what the easiest of those left behind. That had no further search, so each value is an upper bound on its reaction's energy in this cell. A lone atom was taken from a modified site. Bonds and moves are net changes, since a like atom can drop into the hole. Only these products were tried.", "from_this_surface": [{"leaves_as": "Mo(g)", "its_unpaired_electrons_in_r²SCAN+rVV10": 6, "energy_eV": {"r²SCAN+rVV10": 7.22, "RPBE": 6.75, "rev-vdW-DF2": 7.94}, "methods_on_the_sign": "they agree", "bonds_cut": {"Mo–Mo": 6, "Mo–Br": 1}, "net_bonds_gained_by_the_rest": {"Mo–Br": 1}, "atoms_tried": 2, "largest_move_of_the_rest_Å": 0.93}], "from_the_starting_surface": [{"leaves_as": "Mo(g)", "its_unpaired_electrons_in_r²SCAN+rVV10": 6, "energy_eV": {"r²SCAN+rVV10": 7.62, "RPBE": 7.07, "rev-vdW-DF2": 8.24}, "methods_on_the_sign": "they agree", "bonds_cut": {"Mo–Mo": 6}, "atoms_tried": 1, "largest_move_of_the_rest_Å": 0.08}]}, "the_modified_layer": {"about": "All in r²SCAN+rVV10, as means over each group. For the surface's own atoms, two numbers are the values before and after the modification. Bonds are judged by distance. A back bond joins two of the starting surface's atoms, other than H and terminal groups, and counts as broken once it's 25% longer or another atom has gone into it. ICOHP (more negative for a stronger covalent bond, and not a bond energy) and the bond order ICOBI come from our DFT code's own, still provisional projection, and compare only between bonds of the same elements. Bader's charges are left out where their basins are in doubt. Löwdin's depend on the projection, and show only trends.", "added_atoms": [{"atoms": "3 Br, bonded to 3 Mo", "height_over_those_Å": 2.09, "Bader_charge_e": -0.57, "Löwdin_charge_e": -0.19, "Br–Mo": {"length_Å": 2.692, "range_Å": [2.65, 2.72], "ICOHP_eV": -1.88, "ICOBI": 0.3}}], "lowest_and_highest_added_atom_over_the_starting_top_Å": [2.13, 2.13], "mean_distance_to_the_nearest_like_added_atom_Å": {"Br": 5.45}, "the_surface's_atoms": [{"atoms": "9 Mo, bonded to 1 Br of the added atoms", "rise_Å": 0.04, "Bader_charge_e": [-0.07, 0.1], "change_of_Löwdin_charge_e": 0.06, "back_bonds_an_atom": {"before": 6.0, "kept": 6.0}, "kept_back_bonds": {"to": "Mo", "length_Å": [2.695, 2.709], "ICOHP_eV": [-2.27, -2.18], "ICOBI": [0.627, 0.592]}}], "broken_back_bonds_in_the_cell": 0}, "levels_eV": {"work_function_before_and_after": {"r²SCAN+rVV10": [4.66, 4.35], "RPBE": [4.38, 4.13], "rev-vdW-DF2": [4.78, 4.46]}, "its_change": {"r²SCAN+rVV10": -0.31, "RPBE": -0.25, "rev-vdW-DF2": -0.32}}, "other_structures": {"others_that_r²SCAN+rVV10_relaxed_to_within_0.01_to_0.2_eV_a_cell": 6, "some_with_other_sites_or_bonds (which needn't be the next lowest)": [{"r²SCAN+rVV10_energy_above_this_one_eV_a_cell": 0.31, "added_atoms": "2 Br bonded to 3 Mo; 1 Br bonded to 2 Mo. Broken bonds of the surface's own: 0."}]}, "structure": {"about": "Relaxed in r²SCAN+rVV10, in Cartesian Å, and without its 36 deepest atoms.", "cell": [[10.428, 0.0, 0.0], [-3.792, 8.044, 0.0], [0.0, 0.0, 28.0]], "added": ["Br 3.13 0.73 12.94", "Br 8.82 3.41 12.94", "Br 4.08 6.09 12.94"], "others": ["Mo -0.91 1.92 10.87", "Mo 0.04 7.29 10.87", "Mo 4.78 4.61 10.87", "Mo 7.10 3.39 10.83", "Mo 1.41 0.71 10.83", "Mo 2.36 6.07 10.83", "Mo 5.19 7.40 10.83", "Mo -0.50 4.72 10.83", "Mo 4.24 2.04 10.83", "Mo 7.56 6.08 10.77", "Mo 1.87 3.40 10.77", "Mo 6.61 0.72 10.77", "Mo 6.16 5.36 8.70", "Mo 0.47 2.68 8.70", "Mo 5.21 0.00 8.70", "Mo -1.42 6.71 8.70", "Mo 8.06 1.34 8.70", "Mo 3.32 4.02 8.70", "Mo 8.53 4.01 8.68", "Mo 2.85 1.33 8.68", "Mo 3.80 6.69 8.68", "Mo 5.68 2.70 8.64", "Mo 10.42 0.02 8.64", "Mo 0.94 5.38 8.64"]}, "run_times": ["r²SCAN+rVV10 relaxation of the starting surface in our DFT code, with other functionals' single points (60 atoms): 2,404 s on 16 vCPUs (AMD EPYC).", "r²SCAN+rVV10 relaxations of a gas in our DFT code, with other functionals' single points, 5 runs (1 to 2 atoms): 29 to 924 s each on 8 vCPUs (AMD EPYC).", "relaxations with the treatment undone, on the learned potential PET-MAD-S (1.6): 32 s on 32 vCPUs (AMD EPYC 9755).", "r²SCAN+rVV10 relaxations of the surfaces that products leave behind, in our DFT code, with other functionals' single points, 2 runs (59 to 62 atoms): 1,093 to 1,392 s each on 32 vCPUs (AMD EPYC, Intel Xeon).", "basin hopping on the learned potentials PET-MAD-XS and PET-MAD-S (1.6), 2 runs (63 atoms): 390 to 566 s each on 16 vCPUs (AMD EPYC, Intel Xeon).", "r²SCAN+rVV10 relaxations of a coverage's candidates in our DFT code, with other functionals' single points (63 atoms): 3,756 s on 32 vCPUs (AMD EPYC).", "relaxations with a learned potential, and not DFT (63 atoms): 1 s on one shared H100."]}